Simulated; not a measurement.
{"material": "amorphous SiO₂/largely crystalline HfO₂ with an oxide layer of 75% Gd and 25% Ra", "family": "dipole layers between amorphous silica and largely crystalline hafnia", "design": {"dopant": "Gd", "codopant": "Ra", "share": 25}, "added_cations_1e14_per_cm2": {"Gd": 5.44, "Ra": 1.81}, "method": "Learned potentials made this structure. NEP89 quenched the two films, and PET-MAD relaxed them, and then, with every mass set to 25 u, melted the middle of the stack at 5000 K, held it at 3200 K for 4.5 ps, cooled it to 1400 K in 9 ps and then to 100 K, and relaxed it. r²SCAN in VASP at 420 eV (PAW, Γ point, dipole correction) then relaxed it for up to 12 steps, towards 0.12 eV/Å. Atoms tagged 0 stayed where the potentials put them, and those tagged 2 moved as one body. A threshold shift is the vacuum step of a blank, which is the same stack with a layer of HfO₂, less this stack's. The learned potential is poor for open 4f shells, so it melted Y in place of Gd, and only the DFT relaxation tells the two apart. There Gd is trivalent, with its 4f electrons held in the core, so their levels are left out of the gap. Our DFT code has no PAW file of Eu, Gd or Yb with 4f in the core, so VASP calculated these cells. The undoped ones are our DFT code's.", "check_against_measurements": "This method missed its check: for six elements, differences between mean shifts were 0.32 V off, where 0.25 was allowed and predicting no change gives 0.44. That supports a large change's direction, and not its size. The other quantities are unchecked. Measured with Gd alone, in other stacks: about −0.35 V from a cap of unknown dose, though +0.11 V without the gate's silicon overlayer (Caraveo-Frescas et al., Applied Physics Letters, 2012). No measured shift was compared for Ra.", "limits": "There is no silicon channel, gate metal or fixed charge, and the layer was put at the interface by hand. The potentials have no explicit long-range electrostatics. PET-MAD's energies favour large dipoles more than r²SCAN's do, so it probably exaggerates differences between layers. The slab's free faces can set its gap. The melt's height is fixed by an assumed volume for each oxide, which the added thickness mostly repeats.", "note": "This is one small glass. Its step scatters from glass to glass by 0.6 to 1.2 V, depending on the layer, so only the mean of many is a prediction. A state's shares are of its weight inside VASP's PAW spheres, and another division would give other shares.", "zero_of_the_shifts": "The blank only adds HfO₂ to HfO₂, which should shift nothing, yet its vacuum step lies 0.26 ± 0.05 V from that of the stack with no layer, for an unknown cause. So the zero of these shifts is unsure by about that much, and those from the blank were mostly more negative than the measured ones.", "threshold_shift_of_all_cells_V": {"mean": -0.665, "standard_error": 0.073, "cells": 128, "mean_from_the_stack_with_no_layer": -0.4}, "r2SCAN": {"vacuum_step_hafnia_less_silica_eV": -0.08, "slab_gap_eV": 3.795, "highest_filled_state_shares": {"O": 0.94, "Si": 0.0, "Hf": 0.06, "Gd": 0.0, "Ra": 0.0}, "lowest_empty_state_shares": {"O": 0.21, "Si": 0.05, "Hf": 0.45, "Gd": 0.27, "Ra": 0.02}, "threshold_shift_V": -1.209, "largest_force_left_eV_per_angstrom": 0.146, "dopants": {"Gd": {"effective_coordination_number": 5.11, "oxygen_bond_angstrom": 2.269, "share_of_its_oxygens_on_Si": 0.61, "share_of_its_oxygens_on_Hf": 0.61}, "Ra": {"effective_coordination_number": 5.98, "oxygen_bond_angstrom": 2.812, "share_of_its_oxygens_on_Si": 0.0, "share_of_its_oxygens_on_Hf": 1.0}}, "Si_O_Si_bridges": 40, "oxygens_on_one_Si": 16, "O_O_bonds": 0}, "structure_from_the_learned_potentials": {"cell_angstrom": [10.5, 10.5, 29.0], "elements": "O O O Si O Si Si Si Si O O O Si O O Si O O Si O Si O O Si O Si O Si O Si O O O O O Si O O Si O Si O O O O O O Si O O O O O O O Si O Si Si Si Si O Si O O O O O Si O O O O Hf O Hf Hf O O O O O O O O O Hf Hf O O O Hf O Hf O O O O Hf O Hf O O O Hf O Hf Hf O O O O Hf Hf Hf O Hf Hf O Hf O O O Hf Hf Hf O O O Hf O Hf O O O O O O O O Hf O O O Gd O Ra Gd O Gd O O O Gd Gd O O Gd O O O O Ra", "tags": "1010011110010111110000110000100011111101010100100001000111101011010101002212212212222111212111222221221121112122122111121111221212211121211112221111111111111111111", "positions_angstrom": [[1.262, 4.514, 10.318], [8.64, 5.703, 7.345], [2.018, 9.78, 9.052], [5.654, 4.928, 6.536], [6.681, 10.021, 8.645], [6.159, 1.013, 8.917], [10.161, 1.479, 13.146], [0.885, 6.073, 9.936], [2.134, 3.437, 9.366], [6.353, 4.644, 7.982], [8.553, 8.902, 7.227], [2.768, 3.619, 14.938], [1.719, 0.686, 8.326], [7.188, 2.86, 12.005], [8.596, 7.879, 12.374], [8.598, 0.675, 10.568], [5.015, 1.087, 10.022], [2.171, 0.664, 14.72], [2.967, 1.622, 5.757], [2.766, 3.223, 5.446], [8.082, 9.222, 8.724], [2.188, 3.916, 7.815], [7.754, 8.089, 9.876], [1.514, 9.783, 14.04], [8.873, 7.211, 5.198], [7.969, 4.474, 8.192], [9.904, 9.843, 5.186], [2.728, 4.519, 6.4], [0.839, 2.572, 13.09], [0.227, 0.651, 5.727], [0.451, 7.987, 6.568], [4.494, 1.259, 5.264], [10.23, 5.962, 13.317], [9.222, 10.171, 9.466], [8.113, 4.35, 9.793], [2.781, 8.34, 9.193], [1.518, 1.926, 9.402], [5.96, 8.244, 12.041], [8.563, 2.838, 5.804], [5.694, 4.716, 11.038], [8.208, 5.837, 5.775], [7.512, 1.602, 9.756], [2.876, 1.287, 7.351], [7.977, 5.382, 12.115], [8.455, 3.114, 7.418], [5.592, 3.574, 5.67], [10.044, 6.4, 10.733], [9.53, 8.482, 6.014], [0.432, 0.506, 7.343], [6.58, 5.996, 5.727], [1.726, 0.815, 5.065], [1.966, 7.269, 10.276], [4.114, 5.325, 6.661], [0.811, 6.047, 8.354], [7.326, 1.817, 5.389], [7.393, 8.512, 11.437], [7.62, 10.194, 11.545], [4.259, 4.122, 11.474], [4.967, 9.29, 14.64], [1.43, 6.865, 7.102], [7.264, 4.241, 11.216], [1.761, 5.754, 5.951], [9.222, 6.393, 12.123], [3.554, 3.538, 10.136], [8.563, 4.352, 5.119], [4.376, 7.783, 14.313], [5.712, 1.647, 7.503], [4.139, 8.455, 9.973], [5.797, 2.002, 5.932], [0.053, 10.381, 13.568], [2.737, 7.598, 7.732], [9.898, 2.016, 5.423], [8.306, 3.067, 22.122], [9.78, 10.066, 23.506], [7.511, 1.189, 20.253], [9.782, 3.066, 23.506], [1.942, 8.316, 22.403], [4.443, 7.957, 19.349], [0.576, 4.814, 23.874], [3.056, 6.566, 22.118], [4.352, 2.852, 12.574], [5.776, 6.568, 21.924], [8.634, 1.317, 23.935], [3.383, 4.816, 23.932], [8.304, 6.569, 22.122], [7.378, 9.891, 17.758], [7.057, 3.025, 19.632], [3.287, 9.998, 19.747], [0.575, 8.317, 23.877], [8.316, 3.28, 18.166], [5.775, 10.066, 21.925], [8.037, 9.821, 19.572], [4.416, 5.289, 19.649], [2.891, 6.69, 19.298], [0.529, 3.065, 21.918], [5.824, 1.316, 23.881], [3.058, 3.066, 22.118], [8.635, 8.318, 23.935], [4.529, 3.065, 23.508], [2.81, 1.421, 20.282], [7.193, 1.317, 22.41], [3.382, 1.317, 23.932], [0.45, 3.038, 16.269], [1.392, 8.86, 15.402], [7.194, 4.817, 22.408], [1.943, 10.266, 18.283], [5.977, 6.615, 19.67], [0.343, 9.09, 17.564], [0.526, 10.065, 21.919], [7.219, 4.908, 20.323], [0.527, 6.567, 21.92], [8.636, 4.819, 23.934], [1.828, 4.567, 16.63], [7.191, 8.318, 22.412], [1.945, 4.814, 22.403], [10.249, 0.406, 16.813], [5.704, 0.276, 16.955], [3.637, 1.915, 14.296], [9.083, 1.722, 14.351], [4.526, 10.066, 23.509], [2.102, 8.289, 20.292], [8.371, 4.558, 15.567], [1.711, 6.061, 15.078], [8.92, 2.829, 16.247], [1.944, 1.316, 22.402], [9.78, 6.567, 23.506], [9.758, 8.946, 19.187], [5.824, 4.815, 23.879], [5.28, 2.94, 18.878], [4.527, 6.565, 23.509], [5.779, 3.065, 21.924], [2.89, 7.54, 15.923], [2.606, 3.204, 17.957], [9.434, 8.271, 16.29], [3.382, 8.316, 23.93], [7.213, 8.2, 20.289], [0.575, 1.317, 23.874], [4.497, 1.732, 16.013], [2.016, 4.9, 20.149], [4.184, 9.424, 16.112], [3.456, 3.336, 19.769], [3.054, 10.066, 22.119], [8.304, 10.067, 22.122], [5.823, 8.316, 23.884], [5.878, 1.179, 11.909], [6.801, 6.281, 17.984], [5.774, 4.575, 16.512], [3.846, 7.681, 11.96], [4.697, 0.1, 13.621], [1.54, 4.595, 13.247], [0.226, 5.502, 17.274], [3.381, 5.314, 12.179], [3.41, 5.914, 17.129], [9.734, 6.287, 15.526], [1.78, 1.381, 16.888], [7.303, 1.519, 16.303], [6.483, 9.546, 15.146], [8.562, 10.201, 15.516], [1.859, 7.694, 17.708], [2.333, 9.025, 12.92], [9.6, 1.371, 11.597], [4.794, 0.138, 18.659], [9.688, 5.92, 19.638]]}, "structure_after_r2SCAN": {"cell_angstrom": [10.5, 10.5, 29.0], "elements": "O O O Si O Si Si Si Si O O O Si O O Si O O Si O Si O O Si O Si O Si O Si O O O O O Si O O Si O Si O O O O O O Si O O O O O O O Si O Si Si Si Si O Si O O O O O Si O O O O Hf O Hf Hf O O O O O O O O O Hf Hf O O O Hf O Hf O O O O Hf O Hf O O O Hf O Hf Hf O O O O Hf Hf Hf O Hf Hf O Hf O O O Hf Hf Hf O O O Hf O Hf O O O O O O O O Hf O O O Gd O Ra Gd O Gd O O O Gd Gd O O Gd O O O O Ra", "tags": "1010011110010111110000110000100011111101010100100001000111101011010101002212212212222111212111222221221121112122122111121111221212211121211112221111111111111111111", "positions_angstrom": [[1.306, 4.545, 10.321], [8.64, 5.703, 7.345], [2.023, 9.783, 9.043], [5.654, 4.928, 6.536], [6.681, 10.021, 8.645], [6.174, 1.021, 8.909], [10.364, 1.652, 12.937], [0.918, 6.099, 9.931], [2.162, 3.454, 9.368], [6.353, 4.644, 7.982], [8.553, 8.902, 7.227], [2.949, 3.8, 14.841], [1.719, 0.686, 8.326], [7.279, 2.919, 11.978], [8.655, 7.932, 12.403], [8.72, 0.769, 10.47], [5.047, 1.112, 10.02], [2.298, 0.872, 14.542], [2.967, 1.622, 5.757], [2.766, 3.223, 5.446], [8.082, 9.222, 8.724], [2.188, 3.916, 7.815], [7.813, 8.132, 9.915], [1.65, 9.986, 13.888], [8.873, 7.211, 5.198], [7.969, 4.474, 8.192], [9.904, 9.843, 5.186], [2.728, 4.519, 6.4], [1.116, 2.657, 12.842], [0.227, 0.651, 5.727], [0.451, 7.987, 6.568], [4.494, 1.259, 5.264], [10.34, 6.058, 13.253], [9.254, 10.209, 9.371], [8.189, 4.378, 9.774], [2.808, 8.354, 9.178], [1.551, 1.938, 9.401], [6.044, 8.569, 12.024], [8.563, 2.838, 5.804], [5.802, 4.802, 10.943], [8.208, 5.837, 5.775], [7.544, 1.626, 9.703], [2.876, 1.287, 7.351], [8.037, 5.454, 12.094], [8.455, 3.114, 7.418], [5.592, 3.574, 5.67], [10.066, 6.456, 10.692], [9.53, 8.482, 6.014], [0.432, 0.506, 7.343], [6.58, 5.996, 5.727], [1.726, 0.815, 5.065], [1.998, 7.295, 10.254], [4.114, 5.325, 6.661], [0.811, 6.047, 8.354], [7.326, 1.817, 5.389], [7.518, 8.645, 11.462], [7.868, 10.29, 11.541], [4.36, 4.213, 11.358], [5.132, 9.476, 14.554], [1.43, 6.865, 7.102], [7.348, 4.298, 11.197], [1.761, 5.754, 5.951], [9.288, 6.454, 12.107], [3.624, 3.617, 10.04], [8.563, 4.352, 5.119], [4.526, 7.982, 14.235], [5.712, 1.647, 7.503], [4.197, 8.486, 9.896], [5.797, 2.002, 5.932], [0.185, 10.549, 13.38], [2.737, 7.598, 7.732], [9.898, 2.016, 5.423], [8.661, 3.487, 21.869], [10.135, 10.486, 23.253], [7.805, 1.633, 20.03], [10.137, 3.486, 23.253], [2.298, 8.736, 22.15], [4.74, 8.319, 19.082], [0.931, 5.234, 23.621], [3.411, 6.986, 21.866], [4.485, 2.955, 12.432], [6.132, 6.988, 21.672], [8.99, 1.737, 23.682], [3.739, 5.236, 23.68], [8.659, 6.989, 21.869], [7.654, 10.31, 17.52], [7.335, 3.461, 19.407], [3.581, 10.396, 19.534], [0.93, 8.736, 23.624], [8.518, 3.553, 17.885], [6.131, 10.486, 21.672], [8.244, 10.27, 19.359], [4.74, 5.67, 19.454], [3.19, 7.06, 19.147], [0.884, 3.485, 21.665], [6.179, 1.736, 23.628], [3.413, 3.486, 21.865], [8.99, 8.738, 23.682], [4.885, 3.485, 23.256], [3.116, 1.818, 20.044], [7.548, 1.737, 22.157], [3.738, 1.737, 23.679], [0.615, 3.461, 15.974], [1.548, 9.091, 15.257], [7.55, 5.237, 22.155], [2.249, 10.626, 18.057], [6.28, 7.006, 19.397], [0.593, 9.502, 17.43], [0.882, 10.485, 21.666], [7.56, 5.332, 20.08], [0.882, 6.986, 21.667], [8.991, 5.239, 23.681], [1.999, 4.922, 16.5], [7.546, 8.737, 22.159], [2.3, 5.234, 22.15], [10.485, 0.779, 16.631], [5.922, 0.594, 16.756], [3.762, 2.106, 14.142], [9.316, 2.004, 14.124], [4.882, 10.486, 23.256], [2.45, 8.721, 20.082], [8.507, 4.843, 15.345], [1.93, 6.333, 14.944], [9.094, 3.139, 15.989], [2.299, 1.736, 22.149], [10.135, 6.986, 23.253], [10.01, 9.505, 19.046], [6.179, 5.235, 23.626], [5.555, 3.33, 18.659], [4.882, 6.985, 23.256], [6.134, 3.485, 21.671], [3.057, 7.831, 15.852], [2.811, 3.586, 17.8], [9.654, 8.62, 16.26], [3.737, 8.736, 23.678], [7.538, 8.578, 20.034], [0.93, 1.737, 23.621], [4.621, 1.955, 15.858], [2.347, 5.296, 19.952], [4.389, 9.639, 16.033], [3.755, 3.744, 19.552], [3.41, 10.486, 21.866], [8.659, 10.487, 21.869], [6.178, 8.736, 23.631], [6.005, 1.168, 11.898], [7.052, 6.642, 17.705], [5.92, 4.814, 16.282], [3.949, 7.781, 11.938], [4.749, 0.262, 13.556], [1.666, 4.728, 13.191], [0.406, 5.816, 17.149], [3.508, 5.417, 12.069], [3.582, 6.248, 17.024], [9.853, 6.605, 15.455], [2.011, 1.783, 16.689], [7.443, 1.852, 15.994], [6.662, 9.791, 14.957], [8.765, 10.484, 15.369], [2.015, 8.022, 17.603], [2.45, 9.202, 12.764], [9.756, 1.548, 11.395], [5.141, 0.496, 18.508], [9.919, 6.592, 19.445]]}, "run_times": ["melt and quench of 2 cells with the learned potential PET-MAD, 64 runs (163 atoms): 2,218 to 5,334 s each on 4 vCPUs (AMD EPYC, Intel Xeon).", "r²SCAN relaxation in VASP, 128 runs (163 atoms): 1,166 to 4,806 s each on 16 vCPUs (AMD EPYC, Intel Xeon).", "HSE06 single point in VASP, 4 runs (163 atoms): 1,309 to 2,585 s each on 16 vCPUs (AMD EPYC, Intel Xeon)."]}